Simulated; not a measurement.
{"step": "Ru(EtCp)* → Ru(cyclo[C(CHCH3)CHCHCHCH])* + H*", "abbreviations": {"EtCp": "ethylcyclopentadienyl, C7H9"}, "face": "Ru(10-11)", "about": "Part of a network of reactions for the thermal atomic layer deposition of Ru on itself. The slab was cut from the crystal at rev-vdW-DF2's lattice (a = 2.711, c = 4.276 Å), and is 6.5 Å thick, with its lowest 50% of atoms held. In rev-vdW-DF2 its surface energy is 10% above that of the lowest face that was tried, (0001). In rev-vdW-DF2's tests of this slab with Cl, CO and an adatom, a finer k-mesh than the energies' moved an energy of adsorption by up to 0.02 eV (1.0%), a wider cell (where the site was the same) by 0.008 eV (0.4%), and more held layers by 0.09 eV (4.8%), where the percentages are of those energies' mean size.", "method": "Plane-wave PAW DFT in our DFT code. rev-vdW-DF2 made the structures and vibrations, from starts that learned potentials proposed, and r²SCAN+rVV10, optB88-vdW and RPBE are single points on those structures. optB88-vdW is close kin to rev-vdW-DF2, so their agreement shows little, and RPBE has no dispersion, so it binds large fragments too weakly. A star marks what is adsorbed. Each fragment is alone in its cell on a clean face, where a film that grows is crowded and rough. Energies are electronic, with no zero-point energy unless they say so. The slab is Ru56, with its lowest 28 atoms held, in a cell of 0.93 nm² by 25 Å, with a dipole correction. Its k-mesh is 2×2 shifted for structures and 3×3 for energies, which are extrapolated from a Gaussian smearing of 0.2 eV. Each energy had a search for lower electronic states. rev-vdW-DF2's also tested for a magnet, and the other methods have spin only where it found one. Wavenumbers are with the slab held still, so by the reduced mass the stretch of a bond to one of its atoms is too low, by up to about half where that atom is much the lighter. Reactants and products are each at their lowest found, and apart, from runs that aren't among those timed here. Atoms count as bonded within 1.22 times the sum of their covalent radii plus 0.1 Å, and hollows of different stacking aren't told apart.", "search": "The learned potential PET-MAD began 18 scans and 40 guesses with the bonds half made, and refined the lowest, which it also tried at 24 other places. Another learned potential climbed from 32 copies of the lowest tops. DFT tried 2 of the lowest paths, and a lower one may exist. Moves between sites and conformers are taken to be faster than the step. One calculator jumped between all these structures, which is the likely cause of any warning on its trajectory's energy.", "known_errors": ["Against 15 barriers of small molecules on Ru, Rh, Ir and NiAl, derived from measurements (three are those of functionals that match molecular beams, one of them RPBE), the mean absolute error was 0.41 eV (46% of the mean size) in rev-vdW-DF2, 0.50 (55%) in r²SCAN+rVV10, 0.35 (39%) in optB88-vdW and 0.16 (18%) in RPBE. On average rev-vdW-DF2 put the 7 from the gas 0.56 eV (77%) too low, the 5 splittings on the surface 0.29 eV (31%) too low and the 3 recombinations 0.28 eV (22%) too high. In rev-vdW-DF2, 29 differences between them of over 0.2 eV (0.87 on average) were 58% off, and 86% had the right sign. So rev-vdW-DF2 missed our pass mark (0.2 eV and 25%, with differences under 50% off and 85% right in sign). RPBE met it. Trends between faces are barely tested. No measured case had a halogen, a precursor or a large ligand, or was on Mo or a silicide.", "In all 26 whole reactions that were checked against tabulated enthalpies (of metal halides, carbonyls and RuO₄), all four methods put the way from the gaseous precursor to the film too far uphill, by a mean 1.6 to 1.9 eV a molecule (47% to 57% of the mean size). Their spread doesn't show this error, and how it's shared among the steps is unknown.", "A random 162 steps were searched again on PET-MAD alone, about three times as hard and from another seed. In rev-vdW-DF2 its top was over 0.1 eV lower (about 14% of a typical barrier) in 24, and that much higher in 11. Only 10 of the lower ones were converged saddles that lead to the products, and those were at most 0.5 eV lower.", "As a test of the program alone, VASP made r²SCAN+rVV10 single points on the same structures for 1099 steps of smaller fragments without spin. Its barriers differed from our DFT code's by a mean 0.004 eV (0.6% of their mean size), and by at most 0.03."], "outcome": "The top is a saddle that was converged on DFT's forces, with a negative curvature along its mode. DFT relaxations from its two sides gave the structures before and after it. Those could stop at 0.05 eV/Å, so either may be a shelf and no true minimum.", "top_above_the_reactants_eV": {"rev-vdW-DF2": 0.6, "r²SCAN+rVV10": 0.62, "optB88-vdW": 0.69, "RPBE": 0.82, "range": "0.22 eV, 32% of their mean size (0.09 eV without RPBE)"}, "reaction_energy_eV": {"rev-vdW-DF2": -0.47, "r²SCAN+rVV10": -0.59, "optB88-vdW": -0.29, "RPBE": 0.15, "range": "0.74 eV, 197% of their mean size (0.30 eV without RPBE)", "signs": "differ, but only by RPBE's"}, "rates": {"about": "By transition-state theory, at kT/h over the highest in free energy of the top and the two sides, with no tunnelling, diffusion or count of equivalent paths. Where two fragments meet, a constant is per site, and is to be multiplied by both coverages. The adsorbate's atoms vibrate harmonically on a rigid slab, with imaginary modes and those under 50 cm⁻¹ raised to that, which understates the entropy of what is loosely bound.", "°C": [200, 300, 400], "forward": {"rev-vdW-DF2_zero_point_change_to_the_top_eV": -0.17, "rev-vdW-DF2_prefactor_over_the_top_at_300_°C_per_s": "3.0e+12", "log10_rate_constant_per_s": {"rev-vdW-DF2": [7.8, 8.7, 9.3], "r²SCAN+rVV10": [7.6, 8.5, 9.2], "optB88-vdW": [6.9, 7.9, 8.6], "RPBE": [5.5, 6.8, 7.7], "range": [2.3, 1.9, 1.6], "range_without_RPBE": [0.9, 0.8, 0.7]}}, "backward": {"rev-vdW-DF2_zero_point_change_to_the_top_eV": 0.05, "rev-vdW-DF2_prefactor_over_the_top_at_300_°C_per_s": "4.6e+13", "log10_rate_constant_per_s": {"rev-vdW-DF2": [1.7, 3.8, 5.3], "r²SCAN+rVV10": [0.3, 2.7, 4.3], "optB88-vdW": [2.7, 4.7, 6.0], "RPBE": [6.0, 7.4, 8.3], "range": [5.7, 4.7, 4.0], "range_without_RPBE": [2.4, 2.0, 1.7]}}}, "in_rev-vdW-DF2": {"apart": {"Ru(EtCp)*": "Ru to 4 Ru", "Ru(cyclo[C(CHCH3)CHCHCHCH])*": "Ru to 4 Ru; C to 1 Ru (×3); C to 2 Ru", "H*": "H to 3 Ru"}, "along_the_path": {"before": {"eV_against_the_top_on_the_structures_mesh": -0.55, "parting_C6–H8_Å": 1.12, "bonded": "Ru to 4 Ru"}, "top": {"eV_against_the_top_on_the_structures_mesh": 0.0, "parting_C6–H8_Å": 1.57, "bonded": "Ru to 4 Ru; C to 1 Ru; H to 1 Ru"}, "after": {"eV_against_the_top_on_the_structures_mesh": -0.64, "parting_C6–H8_Å": 3.24, "bonded": "Ru to 4 Ru; C to 1 Ru; H to 2 Ru"}}, "at_the_top": {"bonds_to_the_slab_Å": {"Ru1–Ru(s)": [2.5, 2.51, 2.57, 2.58], "C6–Ru(s)": [2.37], "H8–Ru(s)": [1.72]}, "own_bonds_Å": {"C2–C6": 1.53, "Ru1–C9": 2.32, "C6–C9": 1.48, "Ru1–C10": 2.29, "C9–C10": 1.44, "Ru1–C12": 2.25, "C10–C12": 1.43, "Ru1–C14": 2.25, "C12–C14": 1.44, "Ru1–C16": 2.28, "C9–C16": 1.44, "C14–C16": 1.43}, "bader_charge_e": -0.08, "bader_charges_e": {"Ru1": 0.23, "C2": 0.03, "C6": -0.1, "C9": -0.07, "C10": -0.1, "C12": -0.1, "C14": -0.1, "C16": -0.1}, "work_function_eV": {"clean": 5.2, "with_it": 4.2}, "d_band_centre_of_the_bonded_atoms_when_clean_eV": -1.38, "largest_move_of_a_slab_atom_Å": 0.13, "wavenumbers_cm-1": "893i 54 65 81 90 136 161 175 204 232 244 300 330 413 461 497 555 636 642 778 783 808 836 862 870 882 964 1012 1020 1032 1041 1064 1185 1224 1273 1325 1347 1356 1384 1425 1431 1441 1650 2913 2927 2979 3000 3131 3135 3145 3155", "structure_Å": "Ru1 0.00 0.00 1.55; C2 4.21 -0.99 3.30; H3 4.23 -0.63 4.34; H4 3.89 -2.04 3.31; H5 5.23 -0.96 2.89; C6 3.28 -0.11 2.46; H7 3.69 0.91 2.39; H8 3.31 -1.19 1.31; C9 1.88 -0.07 2.91; C10 1.03 -1.19 3.22; H11 1.30 -2.24 3.10; C12 -0.23 -0.70 3.67; H13 -1.08 -1.31 3.98; C14 -0.18 0.73 3.67; H15 -0.98 1.41 3.97; C16 1.11 1.12 3.20; H17 1.47 2.14 3.06; Ru(s) 1.24 1.36 -0.26; Ru(s) 1.22 -1.36 -0.27; Ru(s) -1.42 1.42 0.07; Ru(s) -1.43 -1.43 0.06; Ru(s) 3.52 0.01 0.10"}}, "doubts": ["Some of these results are doubtful; see the notes after them."], "notes_on_the_results": {"doubts": ["Ru(cyclo[C(CHCH3)CHCHCHCH])* has a ring that lies on the slab, and holds its Ru by only one carbon, so it's well on the way to splitting."]}, "run_times": ["a search for a fragment's poses with the learned potential PET-MAD (73 atoms): 684 s on 16 vCPUs (AMD EPYC).", "a search for a step's saddles with the learned potential PET-MAD (73 atoms): 1,114 s on 16 vCPUs (Intel Xeon).", "rev-vdW-DF2 search for a saddle and its ends in our DFT code, with the learned potential PET-MAD choosing the steps (73 atoms): 547 s on 16 vCPUs (AMD EPYC).", "rev-vdW-DF2 relaxation of a slab in our DFT code (56 atoms): 27 s on 16 vCPUs (AMD EPYC).", "rev-vdW-DF2 single point on a slab in our DFT code, with a search for lower electronic states, 3 runs (56 to 73 atoms): 19 to 770 s each on 16 vCPUs (AMD EPYC, Intel Xeon).", "r²SCAN+rVV10 single point on a slab in our DFT code, with a search for lower electronic states, 2 runs (56 to 73 atoms): 107 to 579 s each on 16 vCPUs (AMD EPYC, Intel Xeon).", "optB88-vdW single point on a slab in our DFT code, with a search for lower electronic states, 2 runs (56 to 73 atoms): 42 to 68 s each on 16 vCPUs (AMD EPYC, Intel Xeon).", "RPBE single point on a slab in our DFT code, with a search for lower electronic states, 2 runs (56 to 73 atoms): 29 to 109 s each on 16 vCPUs (AMD EPYC, Intel Xeon).", "searches for saddles and their ends with a learned potential, and not DFT (73 atoms): 13 s on one shared H100.", "rev-vdW-DF2 force constants of an adsorbate by finite differences in our DFT code, 3 runs (73 atoms): 429 to 904 s each on 16 vCPUs (AMD EPYC, Intel Xeon)."]}